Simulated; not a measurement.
{"material": "amorphous SiO₂/largely crystalline HfO₂ with an oxide layer of 75% Pa and 25% Eu", "family": "dipole layers between amorphous silica and largely crystalline hafnia", "design": {"dopant": "Pa", "codopant": "Eu", "share": 25}, "added_cations_1e14_per_cm2": {"Eu": 1.81, "Pa": 5.44}, "method": "Learned potentials made this structure. NEP89 quenched the two films, and PET-MAD relaxed them, and then, with every mass set to 25 u, melted the middle of the stack at 5000 K, held it at 3200 K for 4.5 ps, cooled it to 1400 K in 9 ps and then to 100 K, and relaxed it. r²SCAN in VASP at 420 eV (PAW, Γ point, dipole correction) then relaxed it for up to 12 steps, towards 0.12 eV/Å. Atoms tagged 0 stayed where the potentials put them, and those tagged 2 moved as one body. A threshold shift is the vacuum step of a blank, which is the same stack with a layer of HfO₂, less this stack's. The learned potential is poor for open 4f shells, so it melted Y in place of Eu, and only the DFT relaxation tells the two apart. There Eu is trivalent, with its 4f electrons held in the core, so their levels are left out of the gap. Our DFT code has no PAW file of Eu, Gd or Yb with 4f in the core, so VASP calculated these cells. The undoped ones are our DFT code's.", "check_against_measurements": "This method missed its check: for six elements, differences between mean shifts were 0.32 V off, where 0.25 was allowed and predicting no change gives 0.44. That supports a large change's direction, and not its size. The other quantities are unchecked. No measured shift was compared for Eu. No measured shift was compared for Pa.", "limits": "There is no silicon channel, gate metal or fixed charge, and the layer was put at the interface by hand. The potentials have no explicit long-range electrostatics. PET-MAD's energies favour large dipoles more than r²SCAN's do, so it probably exaggerates differences between layers. The slab's free faces can set its gap. The melt's height is fixed by an assumed volume for each oxide, which the added thickness mostly repeats.", "note": "This is one small glass. Its step scatters from glass to glass by 0.6 to 1.2 V, depending on the layer, so only the mean of many is a prediction. A state's shares are of its weight inside VASP's PAW spheres, and another division would give other shares.", "zero_of_the_shifts": "The blank only adds HfO₂ to HfO₂, which should shift nothing, yet its vacuum step lies 0.26 ± 0.05 V from that of the stack with no layer, for an unknown cause. So the zero of these shifts is unsure by about that much, and those from the blank were mostly more negative than the measured ones.", "threshold_shift_of_all_cells_V": {"mean": -0.34, "standard_error": 0.055, "cells": 128, "mean_from_the_stack_with_no_layer": -0.075}, "r2SCAN": {"vacuum_step_hafnia_less_silica_eV": -1.175, "slab_gap_eV": 2.709, "highest_filled_state_shares": {"O": 0.88, "Si": 0.0, "Hf": 0.04, "Pa": 0.07, "Eu": 0.01}, "lowest_empty_state_shares": {"O": 0.04, "Si": 0.0, "Hf": 0.03, "Pa": 0.93, "Eu": 0.0}, "threshold_shift_V": 0.427, "largest_force_left_eV_per_angstrom": 0.487, "dopants": {"Eu": {"effective_coordination_number": 5.66, "oxygen_bond_angstrom": 2.359, "share_of_its_oxygens_on_Si": 0.09, "share_of_its_oxygens_on_Hf": 0.64}, "Pa": {"effective_coordination_number": 5.45, "oxygen_bond_angstrom": 2.192, "share_of_its_oxygens_on_Si": 0.03, "share_of_its_oxygens_on_Hf": 0.83}}, "Si_O_Si_bridges": 47, "oxygens_on_one_Si": 2, "O_O_bonds": 0}, "structure_from_the_learned_potentials": {"cell_angstrom": [10.5, 10.5, 30.0], "elements": "O Si Si O Si Si O O O O O O O O Si Si O Si O O Si O Si O O O O O O O O O Si Si Si Si O Si O O O O O O O O O Si Si Si O O Si O Si Si Si O O Si O Si O O O O O O O O Si O O O O Hf O Hf Hf O O Hf O O Hf O O O O O O O O O Hf O O O O Hf Hf O Hf Hf Hf O O Hf O Hf O O Hf Hf Hf O Hf O Hf Hf O Hf O O O O O O O O O O O O Hf O O Hf O O Hf Hf O O O O O O Pa O O O Eu O O Eu O O O O O Pa O O Pa Pa Pa O Pa O", "tags": "00111101010010011110101010000111100000111001111110000100010111100000100121211221211121122222111212121221122221222221121211111112212111122221121211111111111111111111111111", "positions_angstrom": [[3.792, 8.636, 7.841], [7.759, 6.128, 6.108], [9.931, 1.209, 9.66], [5.658, 9.357, 12.486], [0.152, 8.66, 9.163], [2.066, 9.427, 11.267], [2.529, 9.743, 5.912], [4.03, 5.258, 10.037], [0.84, 8.974, 7.715], [9.667, 7.36, 9.182], [9.82, 1.981, 8.243], [0.315, 0.647, 6.223], [1.243, 8.378, 10.324], [5.934, 2.507, 5.817], [5.158, 8.145, 8.582], [5.935, 0.422, 12.042], [7.986, 3.427, 12.009], [3.186, 1.141, 9.29], [4.68, 1.393, 12.409], [5.305, 6.587, 8.2], [0.708, 2.545, 12.046], [7.894, 6.068, 7.719], [4.856, 5.28, 11.438], [7.062, 10.428, 5.771], [6.521, 3.026, 9.835], [6.581, 5.103, 5.659], [7.075, 1.338, 7.969], [5.059, 8.904, 5.534], [7.426, 7.683, 5.699], [5.083, 8.309, 10.172], [3.171, 8.559, 12.075], [6.138, 0.496, 10.436], [7.444, 4.105, 10.635], [0.003, 4.905, 6.246], [1.467, 10.311, 6.996], [2.9, 5.617, 6.041], [6.392, 8.9, 7.839], [5.436, 4.038, 6.125], [4.277, 3.991, 12.241], [4.806, 6.683, 12.256], [8.631, 1.434, 10.587], [0.161, 3.307, 6.093], [8.515, 2.015, 5.92], [6.426, 5.253, 11.079], [2.197, 2.293, 12.676], [0.632, 1.895, 10.53], [3.278, 2.434, 10.31], [8.467, 1.882, 12.141], [6.1, 1.577, 9.217], [7.073, 1.446, 6.351], [10.377, 5.223, 7.845], [4.625, 1.343, 8.549], [3.629, 8.592, 6.205], [8.681, 4.857, 9.879], [6.535, 8.962, 6.2], [9.963, 1.967, 6.623], [4.356, 5.309, 8.464], [0.5, 4.147, 12.08], [9.2, 5.596, 5.525], [3.615, 2.53, 11.91], [2.957, 10.401, 10.302], [4.703, 8.221, 11.75], [9.967, 10.099, 9.501], [1.372, 5.433, 5.573], [4.016, 4.548, 5.454], [2.956, 5.472, 7.666], [5.168, 4.098, 7.74], [2.117, 0.875, 8.07], [8.727, 2.708, 16.08], [3.246, 7.139, 5.633], [9.157, 5.873, 8.698], [7.307, 0.935, 12.792], [4.208, 7.456, 24.546], [9.091, 9.61, 14.738], [0.71, 10.27, 24.502], [4.398, 7.822, 19.331], [0.697, 5.877, 20.525], [0.71, 3.65, 23.012], [4.21, 8.902, 23.024], [1.184, 0.752, 19.232], [5.962, 5.065, 22.53], [2.636, 5.272, 20.304], [9.037, 6.9, 19.493], [3.951, 1.327, 20.187], [4.209, 3.649, 23.014], [4.849, 5.135, 18.635], [9.926, 1.867, 12.874], [5.962, 10.315, 22.54], [0.709, 5.016, 24.487], [7.707, 10.269, 24.501], [7.712, 5.016, 24.487], [2.46, 5.064, 22.531], [7.65, 4.353, 20.853], [7.513, 8.926, 16.92], [2.59, 10.344, 20.432], [7.707, 2.212, 24.542], [4.213, 6.485, 20.877], [7.707, 7.456, 24.545], [6.355, 7.058, 19.604], [5.959, 6.312, 24.117], [5.836, 5.226, 20.431], [4.208, 2.21, 24.545], [0.71, 8.903, 23.027], [9.347, 4.829, 16.485], [7.09, 2.989, 17.339], [2.46, 2.535, 22.729], [9.46, 7.789, 22.735], [7.71, 8.903, 23.025], [9.458, 10.316, 22.545], [0.41, 7.663, 19.33], [5.959, 7.789, 22.734], [2.459, 10.316, 22.542], [9.459, 6.31, 24.117], [9.458, 1.068, 24.126], [2.459, 6.311, 24.117], [5.854, 9.654, 18.84], [9.468, 4.768, 20.057], [0.71, 2.212, 24.541], [7.737, 8.44, 19.003], [5.959, 1.064, 24.123], [0.614, 4.848, 15.319], [5.26, 5.658, 16.663], [6.056, 6.902, 15.092], [4.708, 7.593, 17.313], [10.427, 3.007, 20.519], [2.432, 3.893, 18.902], [3.385, 5.527, 15.901], [9.458, 2.537, 22.731], [4.214, 10.268, 24.498], [4.245, 9.201, 20.946], [4.21, 5.015, 24.487], [0.326, 5.707, 17.81], [5.153, 3.478, 16.806], [2.496, 6.901, 19.016], [1.959, 10.465, 17.326], [9.46, 5.064, 22.529], [5.958, 2.536, 22.73], [7.708, 3.651, 23.012], [2.46, 7.79, 22.734], [8.717, 5.214, 14.443], [4.074, 2.897, 18.501], [2.459, 1.066, 24.124], [7.599, 9.405, 20.791], [0.71, 7.456, 24.546], [7.833, 1.551, 20.973], [0.952, 8.992, 20.823], [0.387, 0.477, 16.158], [6.066, 2.446, 19.07], [6.024, 0.655, 20.436], [2.869, 9.628, 15.764], [3.549, 1.236, 17.418], [4.282, 3.892, 20.882], [5.023, 9.892, 16.801], [9.245, 7.365, 13.094], [8.753, 4.045, 18.345], [0.924, 9.533, 14.392], [9.353, 6.943, 16.153], [1.146, 10.105, 12.367], [6.634, 0.994, 16.445], [0.997, 8.428, 17.45], [7.214, 5.007, 16.681], [8.717, 0.425, 16.39], [1.233, 7.352, 14.474], [9.551, 9.453, 18.937], [9.662, 0.938, 20.147], [7.917, 7.584, 14.889], [1.795, 6.597, 16.528], [8.518, 1.341, 18.385], [10.475, 5.753, 13.469], [3.143, 9.44, 18.703]]}, "structure_after_r2SCAN": {"cell_angstrom": [10.5, 10.5, 30.0], "elements": "O Si Si O Si Si O O O O O O O O Si Si O Si O O Si O Si O O O O O O O O O Si Si Si Si O Si O O O O O O O O O Si Si Si O O Si O Si Si Si O O Si O Si O O O O O O O O Si O O O O Hf O Hf Hf O O Hf O O Hf O O O O O O O O O Hf O O O O Hf Hf O Hf Hf Hf O O Hf O Hf O O Hf Hf Hf O Hf O Hf Hf O Hf O O O O O O O O O O O O Hf O O Hf O O Hf Hf O O O O O O Pa O O O Eu O O Eu O O O O O Pa O O Pa Pa Pa O Pa O", "tags": "00111101010010011110101010000111100000111001111110000100010111100000100121211221211121122222111212121221122221222221121211111112212111122221121211111111111111111111111111", "positions_angstrom": [[3.792, 8.636, 7.841], [7.759, 6.128, 6.108], [9.924, 1.207, 9.659], [5.659, 9.362, 12.465], [0.16, 8.657, 9.162], [2.046, 9.438, 11.252], [2.529, 9.743, 5.912], [4.01, 5.252, 10.031], [0.84, 8.974, 7.715], [9.664, 7.361, 9.186], [9.82, 1.981, 8.243], [0.315, 0.647, 6.223], [1.29, 8.359, 10.277], [5.934, 2.507, 5.817], [5.158, 8.145, 8.582], [5.901, 0.434, 12.008], [7.965, 3.436, 11.98], [3.182, 1.146, 9.286], [4.625, 1.363, 12.402], [5.305, 6.587, 8.2], [0.668, 2.574, 12.037], [7.894, 6.068, 7.719], [4.839, 5.271, 11.425], [7.062, 10.428, 5.771], [6.495, 3.042, 9.823], [6.581, 5.103, 5.659], [7.075, 1.338, 7.969], [5.059, 8.904, 5.534], [7.426, 7.683, 5.699], [5.08, 8.307, 10.17], [3.169, 8.603, 12.07], [6.118, 0.495, 10.413], [7.422, 4.118, 10.618], [0.003, 4.905, 6.246], [1.467, 10.311, 6.996], [2.9, 5.617, 6.041], [6.392, 8.9, 7.839], [5.436, 4.038, 6.125], [4.281, 3.976, 12.231], [4.769, 6.68, 12.234], [8.598, 1.431, 10.553], [0.161, 3.307, 6.093], [8.515, 2.015, 5.92], [6.41, 5.275, 11.06], [2.158, 2.318, 12.655], [0.608, 1.919, 10.524], [3.272, 2.444, 10.3], [8.437, 1.894, 12.104], [6.095, 1.587, 9.207], [7.073, 1.446, 6.351], [10.377, 5.223, 7.845], [4.625, 1.343, 8.549], [3.629, 8.592, 6.205], [8.667, 4.862, 9.872], [6.535, 8.962, 6.2], [9.963, 1.967, 6.623], [4.356, 5.309, 8.464], [0.42, 4.168, 12.081], [9.2, 5.596, 5.525], [3.581, 2.527, 11.906], [2.948, 10.416, 10.304], [4.682, 8.226, 11.739], [9.98, 10.096, 9.507], [1.372, 5.433, 5.573], [4.016, 4.548, 5.454], [2.956, 5.472, 7.666], [5.168, 4.098, 7.74], [2.117, 0.875, 8.07], [8.236, 2.974, 15.752], [3.246, 7.139, 5.633], [9.157, 5.873, 8.698], [7.248, 0.99, 12.75], [3.59, 7.965, 24.108], [8.493, 9.703, 14.587], [0.092, 10.78, 24.064], [3.774, 8.342, 18.987], [0.089, 6.452, 20.137], [0.092, 4.16, 22.574], [3.592, 9.411, 22.586], [0.49, 1.276, 18.91], [5.344, 5.575, 22.092], [1.999, 5.762, 19.944], [8.478, 7.363, 19.057], [3.34, 1.832, 19.748], [3.591, 4.159, 22.576], [4.723, 5.338, 18.167], [9.89, 1.845, 12.838], [5.344, 10.825, 22.102], [0.091, 5.525, 24.048], [7.089, 10.779, 24.063], [7.094, 5.526, 24.049], [1.842, 5.574, 22.093], [7.086, 4.848, 20.433], [7.014, 9.038, 16.61], [1.95, 10.914, 20.023], [7.089, 2.721, 24.104], [3.585, 6.93, 20.406], [7.089, 7.966, 24.107], [5.745, 7.534, 19.312], [5.341, 6.821, 23.678], [5.295, 5.695, 20.028], [3.59, 2.719, 24.107], [0.092, 9.413, 22.589], [8.79, 4.928, 16.14], [6.52, 3.199, 16.903], [1.842, 3.045, 22.291], [8.842, 8.298, 22.297], [7.091, 9.412, 22.587], [8.84, 10.825, 22.107], [-0.155, 8.229, 18.92], [5.341, 8.298, 22.296], [1.841, 10.826, 22.104], [8.841, 6.82, 23.679], [8.84, 1.578, 23.688], [1.841, 6.821, 23.678], [5.216, 9.998, 18.36], [8.92, 5.281, 19.567], [0.091, 2.722, 24.103], [7.161, 8.807, 18.656], [5.341, 1.574, 23.685], [0.154, 4.914, 15.174], [4.814, 6.023, 16.266], [5.463, 7.705, 14.904], [4.106, 7.82, 17.073], [9.964, 3.648, 20.185], [2.06, 4.724, 18.181], [2.974, 5.74, 15.62], [8.84, 3.046, 22.293], [3.595, 10.777, 24.06], [3.657, 9.762, 20.538], [3.592, 5.525, 24.049], [-0.393, 5.683, 17.667], [4.698, 3.779, 16.327], [1.883, 7.356, 18.664], [1.56, 10.842, 16.851], [8.842, 5.574, 22.091], [5.34, 3.046, 22.292], [7.09, 4.16, 22.574], [1.842, 8.3, 22.296], [8.378, 5.507, 13.964], [3.544, 3.355, 18.045], [1.841, 1.576, 23.686], [7.006, 9.914, 20.357], [0.091, 7.966, 24.108], [7.208, 2.023, 20.538], [0.304, 9.543, 20.418], [-0.14, 0.641, 15.81], [5.455, 2.634, 18.558], [5.39, 1.001, 19.96], [2.504, 9.938, 15.432], [2.814, 1.813, 17.028], [3.636, 4.392, 20.416], [4.72, 9.771, 16.058], [9.324, 7.73, 13.048], [7.915, 4.418, 17.964], [0.313, 9.36, 14.201], [9.066, 7.079, 15.82], [1.036, 10.071, 12.288], [6.227, 1.173, 16.087], [0.455, 8.559, 16.986], [6.758, 5.466, 15.942], [8.279, 0.561, 16.209], [1.064, 7.228, 14.384], [8.945, 9.903, 18.403], [9.048, 1.473, 19.85], [7.542, 7.626, 14.686], [1.282, 6.419, 16.516], [7.958, 1.736, 18.065], [10.288, 5.913, 13.286], [2.424, 9.87, 18.395]]}, "run_times": ["melt and quench of 2 cells with the learned potential PET-MAD, 64 runs (170 atoms): 2,748 to 5,863 s each on 4 vCPUs (AMD EPYC, Intel Xeon).", "r²SCAN relaxation in VASP, 128 runs (170 atoms): 1,240 to 6,112 s each on 16 vCPUs (AMD EPYC, Intel Xeon).", "HSE06 single point in VASP, 4 runs (170 atoms): 1,778 to 3,280 s each on 16 vCPUs (AMD EPYC)."]}